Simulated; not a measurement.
{"formula": "La3Rh2Si4", "space_group": "C2/m", "property": "orbital make-up of the electronic states", "method": {"name": "r²SCAN, with Löwdin's projections of the states", "program": "our DFT code", "known_error": "In our tests on 61 crystals, our DFT code and VASP agreed within 0.05 eV on a centre and 1 point on a share nine times in ten, but another choice of orbitals often changes a share by 10 to 60% of itself, and typically moves a centre by 0.1 eV, or by 0.3 for an early metal's d and 0.7 for a metal's p."}, "notes": ["Our DFT code projects the states on free atoms' orbitals, made orthogonal by Löwdin's method, and our own script averages over energy, so counts and shares are approximate.", "A shell's centre is the mean energy of the middle 80% of its filled states, over all its element's atoms, and its marks are the means around their 10% and 90% points. Its count includes its share of the bonds, so a formally empty shell has one too.", "Energies are from the Fermi level, and states are counted down to −12 eV, or −17 for La 5d and Si 3p. A shell may have gaps between its marks, so its centre is a mean and needn't be a level. Weight in a distant band can pull a mark far out, and the centre too.", "Densities of states are of both spins, and are converged to about 5%, except beside narrow peaks and in dips. Those at the Fermi level are averaged over about 0.1 eV, so beside a steep edge they take in its tail.", "The rest of the states lies in shells that aren't named, such as most elements' outer s, or in no orbital, as between the atoms. Most metals' empty p shells aren't projected on, so their neighbours' counts and shares take in part of that weight.", "The d shell of La is wide enough to take in part of the neighbours' states, so its weight in the filled states and at the Fermi level can be too high.", "The f shell of La is empty in the free atom, so its count is mixed in from other states, and its weight in the filled states and at the Fermi level depends much on the projection."], "values": {"filled_shells": {"La 5d": {"electrons_per_atom": 2.1, "centre_eV": -2.4, "lower_mark_eV": -7.1, "upper_mark_eV": -0.3}, "La 4f": {"electrons_per_atom": 0.2, "centre_eV": -1.72, "lower_mark_eV": -4.7, "upper_mark_eV": -0.3}, "Rh 4d": {"electrons_per_atom": 8.4, "centre_eV": -2.64, "lower_mark_eV": -4.2, "upper_mark_eV": -1.1}, "Si 3p": {"electrons_per_atom": 2.8, "centre_eV": -2.88, "lower_mark_eV": -6.3, "upper_mark_eV": -0.6}}, "states_at_the_fermi_level_per_eV_per_atom": 0.63, "mean_states_per_eV_per_atom_in_ranges_from_the_fermi_level": {"−1.5 to 0 eV": 0.66, "−0.3 to 0 eV": 0.54, "0 to 0.3 eV": 0.66, "0 to 1.5 eV": 0.53}, "shares_at_the_fermi_level_percent": {"La 5d": 39, "Si 3p": 29, "Rh 4d": 18, "La 4f": 4, "the rest": 10}, "states_at_the_fermi_level_per_eV_per_atom_of_its_element": {"La 5d": 0.73, "La 4f": 0.074, "Rh 4d": 0.51, "Si 3p": 0.41}}, "structure": {"cell": {"a": 11.628, "b": 4.049, "c": 8.479, "beta": 99.09}, "sites": [["La", "2a", 0, 0, 0], ["La", "4i", 0.3322, 0, 0.3379], ["Rh", "4i", 0.3944, 0, 0.7258], ["Si", "4i", 0.0495, 0, 0.3843], ["Si", "4i", 0.2747, 0, 0.9326]], "relaxed_in": "r²SCAN", "starting_structure": "a calculated one from the Alexandria database"}, "ground_state": {"method": "r²SCAN", "program": "our DFT code", "energy_above_hull_meV_per_atom": 53, "magnetic_order": "none"}, "notes_on_the_results": {"notes": ["Within 1.5 eV of the Fermi level the density of states, per eV and atom and averaged over about 0.1 eV, is highest (0.82) at −0.50 eV. Within 1.5 eV of the Fermi level it is lowest (0.28) at +1.45 eV."]}, "run_times": {"this_property": ["Our DFT code, r²SCAN single point with density of states (9 atoms, 405 k-points, 2,312-point k-mesh for the density of states): 53 s on 16 vCPUs (AMD EPYC)."]}}